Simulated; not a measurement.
{"formula": "MgGa2Se2S2", "space_group": "R-3m", "property": "Seebeck coefficient against doping and temperature", "of": {"carriers": "holes"}, "method": {"name": "Boltzmann equation at a constant relaxation time, on HSE06's bands with spin–orbit coupling, as our own script fitted them to its levels and r²SCAN's", "program": "The DFT code and BoltzTraP2 26.3.1", "known_error": "In our only tests with gaps over 1 eV in r²SCAN, on three oxides and TiCoSb, whose gaps reach 2.2 eV, it fell short of all 14 measured coefficients, typically by a third. Our checks add no k-points between the lines that a note describes, so a value can occasionally be off by several times what they show, above all where many bands cross near an edge, as in a supercell."}, "notes": ["Each mass is that of one parabolic band with as many holes and the same conductivity or Seebeck coefficient.", "While one sign of carrier conducts, the coefficient depends on how the relaxation time changes with energy, and not on its length. The second set of values has scattering in proportion to the density of states, which in doped crystals missed measurements by more, nearly always falling short, and sometimes had the wrong sign.", "Doping only moves the Fermi level in the static crystal's bands, which is crude at 10²¹ per cm³. Phonon drag and polarons are left out, and whether the crystal can be so doped or so heated isn't calculated.", "The remaining notes are on the crystal's structure and ground state.", "The gap in r²SCAN+rVV10 is typically 20 to 30% too narrow, by our tests."], "caution": "Some of these results are doubtful; see the notes after them.", "values": {"net_doping_per_cm3": [1e+18, 1e+19, 1e+20, 1e+21], "seebeck_coefficient_microvolt_per_K": {"300 K": [622, 426, 247, 98], "600 K": [732, 534, 338, 150], "900 K": [777, 578, 381, 186]}, "seebeck_coefficient_with_scattering_by_density_of_states_microvolt_per_K": {"300 K": [516, 321, 156, 89], "600 K": [671, 474, 285, 130], "900 K": [735, 537, 342, 160]}, "seebeck_coefficient_by_axis_microvolt_per_K": {"a": {"300 K": [622, 426, 247, 98], "600 K": [732, 534, 338, 150], "900 K": [776, 578, 380, 185]}, "c": {"300 K": [611, 415, 232, 88], "600 K": [732, 534, 340, 174], "900 K": [807, 608, 412, 229]}}, "conductivity_over_relaxation_time_1e18_per_ohm_m_s": {"300 K": [0.012, 0.12, 1.1, 11], "600 K": [0.011, 0.11, 1.1, 12], "900 K": [0.012, 0.12, 1.2, 12]}, "conductivity_over_relaxation_time_by_axis_1e18_per_ohm_m_s": {"a": {"300 K": [0.018, 0.17, 1.6, 17], "600 K": [0.017, 0.17, 1.7, 17], "900 K": [0.017, 0.17, 1.7, 17]}, "c": {"300 K": [0.00089, 0.0088, 0.082, 0.65], "600 K": [0.00077, 0.0077, 0.076, 0.76], "900 K": [0.00084, 0.0084, 0.084, 0.9]}}, "fermi_level_below_the_valence_band_top_eV": {"300 K": [-0.12, -0.06, 0.01, 0.12], "600 K": [-0.3, -0.18, -0.05, 0.1], "900 K": [-0.5, -0.32, -0.14, 0.08]}, "conductivity_mass_in_electron_masses": {"300 K": [2.3, 2.4, 2.5, 2.5], "600 K": [2.5, 2.5, 2.5, 2.4], "900 K": [2.4, 2.4, 2.4, 2.4]}, "seebeck_mass_in_electron_masses": {"300 K": [2.7, 2.7, 3.1, 3.5], "600 K": [3.2, 3.2, 3.2, 3.1], "900 K": [3.0, 3.0, 3.0, 2.8]}, "highest_power_factor_over_relaxation_time_1e10_W_per_m_K2_s": {"300 K": 12, "600 K": 26, "900 K": 41}, "doping_at_that_power_factor_per_cm3": {"300 K": 7e+20, "600 K": 9e+20, "900 K": 1e+21}, "seebeck_coefficient_at_that_power_factor_microvolt_per_K": {"300 K": 124, "600 K": 156, "900 K": 186}, "gap_of_these_bands_eV": 2.33}, "structure": {"cell": {"a": 3.806, "c": 37.604}, "sites": [["Mg", "3a", 0, 0, 0], ["Ga", "6c", 0, 0, 0.2401], ["Se", "6c", 0, 0, 0.1227], ["S", "6c", 0, 0, 0.2982]], "relaxed_in": "r²SCAN+rVV10", "starting_structure": "a calculated one, made by putting other elements into a structure from the Materials Project or the Crystallography Open Database and relaxing it with the learned potential PET-OMat"}, "ground_state": {"method": "r²SCAN+rVV10", "program": "dft", "energy_above_hull_meV_per_atom": 0, "magnetic_order": "none"}, "notes_on_the_results": {"notes": ["The bands are r²SCAN's, corrected by a fit to HSE06's own levels at 38 k-points. Near the edges the fit misses a point that is left out of it by about 1 meV, on average.", "The bands have a gap of 2.33 eV, against a gap of 1.81 eV in r²SCAN with spin–orbit coupling.", "The sums count the calculated bands' states within 1.2 eV of the band edges, with BoltzTraP2's limit on the Fermi function's argument (fd._FD_XMAX) set to 60. For the second set, our script finds the mean squared velocity at each energy in bins of 0.005 meV, on up to eight randomly shifted k-meshes.", "BoltzTraP2 interpolated the bands from 1,212 k-points that symmetry leaves distinct, and misses further points near the edges by about 1 meV. The crystal's lattice planes lie up to 12.5 Å apart, so each k-point near a band edge was put on a line of 16 across the zone, at right angles to those planes. As a check, the sums were repeated with lines of half as many, and with a Fourier series that is smoother from one line to the next, each time with other random shifts. That changes the given tables of Seebeck coefficients and conductivities by 2% or less, with a coefficient's size taken as at least 86 μV/K and at most 500.", "The values without an axis are for grains of all orientations side by side. It can conduct under 5% as well along c as it does at best, so the coefficient there is of little use.", "The highest power factor is sought among the dopings of 10¹⁷ to 10²¹ per cm³ that give the coefficient the carriers' own sign, and leave the Fermi level within 0.5 eV of the gap. At 900 K it is still rising at one of those limits."]}, "run_times": {"this_property": ["r²SCAN single point, 2 runs (7 atoms): 6 s (100 k-points) and 8 s (256 k-points) on 4 vCPUs (AMD EPYC).", "r²SCAN single point with band energies, 2 runs (7 atoms, 100 k-points): 6 s (bands at 3 k-points) and 10 s (bands at 59 k-points) on 4 vCPUs (AMD EPYC).", "r²SCAN+SOC single point with band energies, 4 runs (7 atoms, 100 k-points): from 7 s (bands at 18 k-points) to 20 s (bands at 97 k-points) on 16 vCPUs (AMD EPYC), summing to 43 s.", "r²SCAN+SOC single point with band energies (7 atoms, 100 k-points, bands at 8 k-points): 14 s on 4 vCPUs (AMD EPYC).", "Gaussian-process model of a hybrid's correction to the bands, 3 runs: 1 s each on 4 vCPUs (Intel Xeon), summing to 3 s.", "HSE06+SOC single point with band energies, 2 runs (7 atoms, 49 k-points, light settings): 77 s (bands at 18 k-points) and 78 s (bands at 12 k-points) on 16 vCPUs (AMD EPYC).", "r²SCAN+SOC single point with band energies, 7 runs (7 atoms, 100 k-points): from 17 s to 2.1 min (both of those: bands at 151 k-points) on 16 vCPUs (Intel Xeon), summing to 5.0 min.", "BoltzTraP2, band interpolation and Boltzmann transport, 3 runs (7 atoms, 9 bands): from 44 s (616 irreducible k-points) to 65 s (1,212 irreducible k-points) on 4 vCPUs (AMD EPYC), summing to 2.6 min.", "Together these used 2.5 vCPU-hours."]}}